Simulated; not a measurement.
{"case": "La in place of Ge or Si at the interface of SiO₂ on Si₀.₇₅Ge₀.₂₅(001)", "method": "The results below are calculated by density functional theory, and not measured. Each follows the name of its functional. The learned potential PET-MAD relaxed 332 starting structures. From its lowest, undistorted sites, forms found in other regions and displacements of the best, r²SCAN in our DFT code (PAW, 500 eV, Gaussian smearing of 0.1 eV) relaxed 41 to 0.02 eV/Å on a shifted 3×3 k-mesh, and gave the listed sites' values on 5×5. The slab has a dipole correction. Its two ends are held, at the distance that PET-MAD's relaxation or else the clean cell gave, unless r²SCAN's stress across it was over 0.3 GPa and so reset that. HSE06, also in our DFT code, ran on the whole cell at r²SCAN's structures. Its value is its difference from r²SCAN on 3×3, added to r²SCAN's. Taking that on 2×2 instead moves the energies and shifts that are given by up to 0.03 eV. For the lower density, each region's lowest site but the insulator's, and any undistorted rival of a distorted one, were relaxed again by r²SCAN in a wider cell, with spin where they had it and values on 3×3. So were other listed sites of the main sites' sort, lowest first, for as long as the small cell put one over 0.1 eV under the wider cell's lowest so far, but for any that our test marks as bonding across the cell. The meshes leave a change of under about 0.03 eV between the densities unresolved. A site has spin only where a moment is given. Nothing has spin–orbit coupling.", "check_against_measurements": "This method failed its check against measurements: at Si/SiO₂, r²SCAN missed six segregation energies from silicon's interior by 0.46 eV (root mean square), binding all five donors and acceptors 0.4 to 0.5 eV too weakly, and HSE06 did no better. Four energies that involve the oxide's interior put the dopant 2.5 to 4.6 eV too high there, and five potential steps missed measured changes in the band offset, mostly at unknown densities of dopant, by 1.06 eV, against 0.64 eV for guessing no change. No measurement tested the offsets themselves, which site is lowest, or any interface but SiO₂ on Si and on SiC.", "numerical_checks": "In 13 cases at insulators, r²SCAN single points in VASP came within 0.06 eV of our DFT code's for one segregation energy each and any shift, and a finer k-mesh moved those by up to 0.03 eV. A longer search found no lower site for that energy, but for a form of Se in Si that only a dense sheet can take.", "limits": "This is one ordered interface at 0 K, with one dopant atom in each cell. It has no steps, dislocations, vacancies, clusters or second phases, which can dominate a real sample, and nothing tests whether so much of the dopant would dissolve.", "interface": "Calculated figures here are r²SCAN's, unless another method is named. The slab has 29 Å of Si₀.₇₅Ge₀.₂₅(001), at r²SCAN's lattice constant (a = 5.495 Å), under 17 Å of SiO₂. The Si₀.₇₅Ge₀.₂₅ is an ordered stand-in for the random alloy, in which every atom has one Ge and three Si neighbours. Its planes come in pairs, alternately of pure Si and half Ge, and it ends in one plane of pure Si, so no Ge bonds to O. The oxide is one small network of SiO₄ tetrahedra, of about 2.2 g/cm³ on average, which stands in for the glass but repeats with the cell. The middle of its widest cage is about 3.0 Å from the nearest atom. No bond dangles, and hydrogen closes both outer faces. The cell has four Si atoms that bond both to O and to the semiconductor, with which they are counted. They lie in one plane, and each has two O neighbours. Two O atoms each bridge two of them. It is from 144 networks that were annealed by switching bonds under a model of springs. Of the denser ones, the learned potential PET-MAD picked and annealed four of low energy, and r²SCAN's energies chose among those. A real interface has many local structures, and this is only one. It was relaxed in r²SCAN with its top free, and its outer atoms at both ends are held from then on. Two dozen coolings of 3 ps with PET-MAD, which began at 700 to 1900 K, all returned to it.", "definitions": "The segregation energy is that of the cell with La on the lowest site found at the interface, less that with it on the lowest found in one side's interior, both in place of Ge or Si. It is negative where the dopant prefers the interface, which reaches from about 3.9 Å under the boundary to 2.7 Å over it. The boundary is the height at which Si₀.₇₅Ge₀.₂₅, below, meets SiO₂. The energies in sites count from that lowest site at the interface. Every cell is neutral and has one dopant, so in an interior too the dopants form a sheet. Its carriers can pass to the other side, 1 to 2 nm away, so that reference isn't a bulk crystal's at a set Fermi level. The shift, or potential step, is the rise that the dopant gives to the bands of SiO₂ against those of Si₀.₇₅Ge₀.₂₅, from the electrostatic potential at each side's deep atoms. La was also tried in place of O or as an interstitial, with DFT only where the potential put that near the lowest. Sites that replace different atoms are compared at the chemical potentials that the crystals Si, Ge and SiO₂ set, which is the oxygen-poor limit, with silica or germania in the quartz form.", "warnings": ["Some of these results are doubtful; see the notes after them."], "dopant_density_in_1e14_per_cm2": 1.66, "segregation_energy_eV": {"from the interior of Si₀.₇₅Ge₀.₂₅": {"r2SCAN": null, "HSE06": null}, "from the interior of SiO₂": {"r2SCAN": null, "HSE06": null}}, "potential_step_eV": {"r2SCAN": null, "HSE06": null}, "lowest_site_at_the_interface": {"relaxed_in": "r2SCAN", "place": "the first atomic layer of Si₀.₇₅Ge₀.₂₅", "sort": "in place of Si", "height_over_the_boundary_A": -0.8, "neighbours": "2 O at 2.15 to 2.21 Å, 2 Si at 3.12 to 3.44 Å and 2 Ge at 3.12 to 3.45 Å", "replaces_atom": 1, "moved_off_that_site_A": 0.8, "an_atom_beside_it_bonds_to_one_beside_its_copy_in_the_next_cell": true, "largest_move_of_another_atom_A": 0.8}, "partition_energy_eV": {"inside SiO₂ less inside Si₀.₇₅Ge₀.₂₅": {"r2SCAN": null, "HSE06": null}}, "at_a_lower_density_in_r2SCAN": {"dopant_density_in_1e14_per_cm2": 0.83, "segregation_energy_eV": {"from the interior of Si₀.₇₅Ge₀.₂₅": -2.1, "from the interior of SiO₂": null}, "potential_step_eV": 1.07, "neighbours_at_the_interface": "4 O at 2.24 to 2.34 Å"}, "sites": [{"relaxed_in": "r2SCAN", "place": "the interior of Si₀.₇₅Ge₀.₂₅", "sort": "in place of Ge", "height_over_the_boundary_A": -15.2, "neighbours": "7 Si at 2.89 to 3.42 Å and 2 Ge at 2.92 to 3.68 Å", "replaces_atom": 43, "moved_off_that_site_A": 1.0, "an_atom_beside_it_bonds_to_one_beside_its_copy_in_the_next_cell": true, "largest_move_of_another_atom_A": 0.9, "counts_as_the_interface": false, "energy_eV": {"r2SCAN": 1.37}, "raises_the_upper_ends_levels_against_the_lowers_by_eV": {"r2SCAN": 0.39}}, {"relaxed_in": "r2SCAN", "place": "the interior of Si₀.₇₅Ge₀.₂₅", "sort": "in place of Si", "height_over_the_boundary_A": -10.5, "neighbours": "6 Si at 2.86 to 3.60 Å and 2 Ge at 3.06 to 3.19 Å", "replaces_atom": 36, "moved_off_that_site_A": 1.0, "an_atom_beside_it_bonds_to_one_beside_its_copy_in_the_next_cell": true, "largest_move_of_another_atom_A": 0.9, "counts_as_the_interface": false, "energy_eV": {"r2SCAN": 1.37, "HSE06": 1.34}, "raises_the_upper_ends_levels_against_the_lowers_by_eV": {"r2SCAN": -0.49}}, {"relaxed_in": "r2SCAN", "place": "the sixth atomic layer of Si₀.₇₅Ge₀.₂₅", "sort": "in place of Ge", "height_over_the_boundary_A": -6.3, "neighbours": "7 Si at 2.89 to 3.42 Å and 2 Ge at 2.95 to 3.65 Å", "replaces_atom": 21, "moved_off_that_site_A": 1.0, "an_atom_beside_it_bonds_to_one_beside_its_copy_in_the_next_cell": true, "largest_move_of_another_atom_A": 0.9, "counts_as_the_interface": false, "energy_eV": {"r2SCAN": 1.37}, "raises_the_upper_ends_levels_against_the_lowers_by_eV": {"r2SCAN": -0.6}}, {"relaxed_in": "r2SCAN", "place": "the third atomic layer of Si₀.₇₅Ge₀.₂₅", "sort": "in place of Ge", "height_over_the_boundary_A": -2.3, "neighbours": "1 O at 2.71 Å, 10 Si at 2.84 to 3.59 Å and 1 Ge at 3.05 Å", "replaces_atom": 11, "moved_off_that_site_A": 1.1, "an_atom_beside_it_bonds_to_one_beside_its_copy_in_the_next_cell": true, "largest_move_of_another_atom_A": 1.1, "moment_muB": {"r2SCAN": 1.0}, "counts_as_the_interface": true, "energy_eV": {"r2SCAN": 1.08}, "potential_step_eV": {"r2SCAN": null}}, {"relaxed_in": "r2SCAN", "place": "the first atomic layer of Si₀.₇₅Ge₀.₂₅", "sort": "in place of Si", "height_over_the_boundary_A": -0.8, "neighbours": "2 O at 2.15 to 2.21 Å, 2 Si at 3.12 to 3.44 Å and 2 Ge at 3.12 to 3.45 Å", "replaces_atom": 1, "moved_off_that_site_A": 0.8, "an_atom_beside_it_bonds_to_one_beside_its_copy_in_the_next_cell": true, "largest_move_of_another_atom_A": 0.8, "counts_as_the_interface": true, "energy_eV": {"r2SCAN": 0.0, "HSE06": 0.0}, "potential_step_eV": {"r2SCAN": null, "HSE06": null}}, {"relaxed_in": "r2SCAN", "place": "the first atomic layer of Si₀.₇₅Ge₀.₂₅", "sort": "in place of Si", "height_over_the_boundary_A": -0.7, "neighbours": "3 O at 2.13 to 3.54 Å, 2 Si at 3.11 to 3.41 Å and 2 Ge at 3.14 to 3.68 Å", "replaces_atom": 3, "moved_off_that_site_A": 0.7, "an_atom_beside_it_bonds_to_one_beside_its_copy_in_the_next_cell": true, "largest_move_of_another_atom_A": 0.8, "counts_as_the_interface": true, "energy_eV": {"r2SCAN": 0.12}, "potential_step_eV": {"r2SCAN": null}}, {"relaxed_in": "r2SCAN", "place": "the first atomic layer of Si₀.₇₅Ge₀.₂₅", "sort": "in place of Si", "height_over_the_boundary_A": 0.2, "neighbours": "3 O at 2.15 to 2.59 Å, 2 Si at 2.99 to 3.11 Å and 1 Ge at 3.00 Å", "replaces_atom": 4, "moved_off_that_site_A": 0.9, "largest_move_of_another_atom_A": 1.0, "counts_as_the_interface": true, "energy_eV": {"r2SCAN": 0.13}, "potential_step_eV": {"r2SCAN": -0.3}}, {"relaxed_in": "r2SCAN", "place": "the interface", "sort": "in place of Si", "height_over_the_boundary_A": 2.6, "neighbours": "5 O at 2.24 to 3.06 Å", "replaces_atom": 115, "moved_off_that_site_A": 0.8, "largest_move_of_another_atom_A": 1.2, "counts_as_the_interface": true, "energy_eV": {"r2SCAN": 0.07, "HSE06": 0.21}, "potential_step_eV": {"r2SCAN": 1.84, "HSE06": 1.89}}, {"relaxed_in": "r2SCAN", "place": "the interior of SiO₂", "sort": "in place of Si", "height_over_the_boundary_A": 7.3, "neighbours": "5 O at 2.24 to 2.95 Å", "replaces_atom": 104, "largest_move_of_another_atom_A": 1.0, "moment_muB": {"r2SCAN": 0.5}, "counts_as_the_interface": false, "energy_eV": {"r2SCAN": 1.83}, "raises_the_upper_ends_levels_against_the_lowers_by_eV": {"r2SCAN": 2.48}}], "change_in_an_electrons_potential_energy": {"about": "In r²SCAN, with the dopant on that lowest site: the median over the other atoms in slices of 4 Å, against the deep atoms of Si₀.₇₅Ge₀.₂₅.", "height_over_the_boundary_A": [-29, -27, -22, -18, -14, -10, -6, -2, 2, 6, 10, 14, 17], "eV": [0.01, 0.01, 0.0, -0.01, -0.05, -0.14, -0.35, -0.66, -0.5, -0.45, -0.43, -0.43, -0.43]}, "why_null": ["For r²SCAN's segregation energy from Si₀.₇₅Ge₀.₂₅, HSE06's segregation energy from Si₀.₇₅Ge₀.₂₅, r²SCAN's shift, HSE06's shift and a shift in sites: a site's form may exist only in a dense sheet, and no wider cell bore it out.", "For r²SCAN's segregation energy from SiO₂, HSE06's segregation energy from SiO₂, r²SCAN's partition energy, HSE06's partition energy and the lower density's energy from SiO₂: inside SiO₂ the dopant trades charge with Si₀.₇₅Ge₀.₂₅, so that its energy there is largely that of charging the slab, and depends on its depth."], "structures": {"about": "Cartesian positions in Å, both relaxed in r²SCAN. The doped one has the lowest site at the interface, and began from PET-MAD's relaxed structure. Atoms count from 1.", "cell": [[7.7711, 0.0, 0.0], [0.0, 7.7711, 0.0], [0.0, 0.0, 60.6034]], "boundary_z": 36.75, "held_atoms": [81, 82, 83, 84, 85, 86, 87, 88, 89, 90, 91, 92, 93, 94, 95, 96, 97, 98, 105, 108, 119, 120, 121, 122, 143, 144, 148, 149, 162], "clean": ["Si 6.078 1.898 36.127", "Si 5.504 5.897 36.236", "Si 1.533 2.021 36.239", "Si 2.359 5.740 36.272", "Ge 5.836 3.930 34.938", "Si 5.748 7.756 34.843", "Ge 1.997 7.765 35.046", "Si 1.937 3.900 34.893", "Ge 3.876 3.869 33.500", "Si 3.837 0.013 33.499", "Ge 0.017 7.734 33.572", "Si 0.004 3.924 33.527", "Si 3.872 1.922 32.124", "Si 3.852 5.846 32.146", "Si 0.005 1.953 32.203", "Si 7.770 5.821 32.138", "Si 5.842 1.911 30.825", "Si 5.811 5.859 30.816", "Si 1.918 1.970 30.807", "Si 1.929 5.806 30.785", "Ge 5.847 3.883 29.454", "Si 5.804 0.002 29.433", "Ge 1.953 0.007 29.431", "Si 1.906 3.882 29.422", "Ge 3.862 3.880 28.041", "Si 3.898 0.006 28.034", "Ge 7.741 7.770 28.027", "Si 0.003 3.886 28.028", "Si 3.880 1.925 26.657", "Si 3.880 5.846 26.668", "Si 7.759 1.962 26.656", "Si 7.761 5.809 26.655", "Si 5.819 1.923 25.308", "Si 5.818 5.848 25.312", "Si 1.935 1.964 25.314", "Si 1.938 5.807 25.317", "Ge 5.842 3.887 23.938", "Si 5.800 -0.001 23.937", "Ge 1.959 -0.001 23.943", "Si 1.917 3.886 23.939", "Ge 3.857 3.885 22.535", "Si 3.897 0.000 22.536", "Ge 7.744 7.770 22.538", "Si 0.013 3.886 22.538", "Si 3.879 1.923 21.163", "Si 3.879 5.848 21.163", "Si 7.766 1.962 21.165", "Si 7.766 5.809 21.164", "Si 5.823 1.923 19.818", "Si 5.823 5.847 19.818", "Si 1.937 1.962 19.817", "Si 1.937 5.809 19.816", "Ge 5.845 3.885 18.445", "Si 5.805 0.000 18.445", "Ge 1.959 0.000 18.444", "Si 1.919 3.885 18.444", "Ge 3.860 3.885 17.041", "Si 3.902 0.000 17.043", "Ge 7.745 0.000 17.041", "Si 0.016 3.885 17.043", "Si 3.882 1.923 15.669", "Si 3.882 5.848 15.670", "Si 7.768 1.963 15.669", "Si 7.768 5.808 15.669", "Si 5.825 1.925 14.323", "Si 5.825 5.846 14.323", "Si 1.940 1.960 14.323", "Si 1.940 5.811 14.323", "Ge 5.845 3.886 12.947", "Si 5.808 0.000 12.954", "Ge 1.960 0.000 12.947", "Si 1.923 3.885 12.955", "Ge 3.858 3.886 11.545", "Si 3.908 0.000 11.554", "Ge 7.743 0.000 11.545", "Si 0.022 3.886 11.554", "Si 3.885 1.919 10.178", "Si 3.885 5.852 10.178", "Si 7.771 1.967 10.179", "Si 7.771 5.805 10.179", "Si 5.828 1.943 8.837", "Si 5.828 5.828 8.837", "Si 1.943 1.943 8.837", "Si 1.943 5.828 8.837", "Ge 5.828 3.886 7.463", "Si 5.828 0.000 7.463", "Ge 1.943 0.000 7.463", "Si 1.943 3.886 7.463", "H 4.639 3.886 6.500", "H 7.017 3.886 6.500", "H 6.982 0.000 6.528", "H 4.674 0.000 6.528", "H 3.132 0.000 6.500", "H 0.754 0.000 6.500", "H 0.789 3.886 6.528", "H 3.097 3.886 6.528", "Si 1.679 1.050 52.481", "Si 4.828 1.709 52.430", "Si 5.708 2.618 49.634", "Si 2.192 5.309 46.961", "Si 3.246 2.500 47.759", "Si 3.583 0.050 45.852", "Si 0.408 5.369 44.372", "Si 7.330 2.585 43.674", "Si 5.673 6.697 53.103", "Si 6.471 5.452 39.114", "Si 0.848 1.687 49.644", "Si 0.660 5.864 52.518", "Si 1.592 6.128 39.198", "Si 4.865 2.544 41.708", "Si 6.780 0.115 45.520", "Si 2.473 6.893 43.010", "Si 6.314 5.527 50.450", "Si 2.009 1.757 41.981", "Si 6.105 2.251 39.030", "Si 1.358 1.457 39.128", "Si 4.096 5.524 40.944", "Si 0.080 6.860 48.335", "H 1.034 1.482 53.723", "H 5.145 3.003 53.045", "H 1.519 4.835 53.103", "H 4.683 6.057 53.972", "O 3.940 5.775 36.702", "O 4.717 2.308 48.401", "O 1.003 2.541 42.951", "O 2.837 7.581 44.433", "O 5.131 1.861 40.260", "O 1.892 7.709 39.144", "O 7.511 1.467 39.168", "O 3.085 1.431 46.548", "O 4.602 4.114 41.515", "O 1.657 0.186 42.106", "O 6.360 3.845 39.051", "O 3.552 1.943 42.427", "O 3.183 6.577 46.803", "O 2.723 5.399 40.089", "O 7.180 4.125 44.143", "O 6.387 6.038 37.602", "O 1.572 5.553 37.682", "O 1.473 5.628 43.175", "O 5.177 0.104 45.642", "O 5.400 1.847 37.623", "O 7.171 6.200 53.504", "O 1.528 7.214 52.289", "O 1.319 5.033 45.647", "O 7.261 1.541 44.912", "O 7.687 1.903 36.373", "O 5.601 0.539 53.247", "O 3.244 1.429 52.516", "O 1.869 2.241 40.446", "O 3.824 6.472 42.227", "O 2.107 2.334 48.888", "O 0.114 5.846 39.786", "O 5.560 4.151 50.108", "O 0.990 1.846 51.244", "O 6.501 6.344 49.065", "O 0.839 0.116 49.308", "O 1.996 2.160 37.808", "O 0.016 5.309 51.121", "O 6.138 2.252 42.645", "O 7.269 6.691 44.551", "O 5.406 6.317 51.535", "O 7.231 2.360 49.160", "O 7.463 7.628 46.965", "O 3.104 4.016 47.231", "O 1.102 5.622 48.117", "O 5.280 6.094 40.001", "O 5.322 1.673 50.885"], "doped": ["La 5.113 1.812 35.773", "Si 5.459 5.851 36.285", "Si 1.149 1.941 35.989", "Si 2.313 5.637 36.157", "Ge 5.936 4.496 34.402", "Si 5.813 6.937 34.275", "Ge 1.959 7.672 34.911", "Si 1.910 3.812 34.740", "Ge 3.817 3.778 33.249", "Si 3.780 -0.126 33.268", "Ge 0.112 7.622 33.271", "Si 0.134 3.910 33.203", "Si 3.876 1.801 31.874", "Si 3.787 5.743 31.841", "Si 0.002 1.887 31.942", "Si 7.864 5.755 31.770", "Si 5.839 1.828 30.566", "Si 5.814 5.780 30.567", "Si 1.923 1.886 30.540", "Si 1.957 5.729 30.387", "Ge 5.846 3.805 29.191", "Si 5.799 -0.078 29.169", "Ge 1.965 -0.037 29.106", "Si 1.915 3.772 29.107", "Ge 3.877 3.798 27.740", "Si 3.919 -0.050 27.732", "Ge 7.726 7.701 27.734", "Si -0.003 3.802 27.739", "Si 3.899 1.857 26.345", "Si 3.885 5.780 26.378", "Si 7.749 1.891 26.354", "Si 7.758 5.733 26.368", "Si 5.826 1.861 24.991", "Si 5.820 5.785 25.017", "Si 1.936 1.902 25.024", "Si 1.939 5.744 25.030", "Ge 5.844 3.832 23.632", "Si 5.803 -0.066 23.633", "Ge 1.960 -0.062 23.650", "Si 1.917 3.827 23.646", "Ge 3.854 3.835 22.233", "Si 3.897 -0.055 22.235", "Ge 7.748 7.716 22.235", "Si 0.019 3.837 22.235", "Si 3.878 1.872 20.862", "Si 3.878 5.798 20.858", "Si 7.768 1.913 20.864", "Si 7.770 5.760 20.857", "Si 5.824 1.880 19.517", "Si 5.824 5.805 19.514", "Si 1.938 1.920 19.513", "Si 1.939 5.767 19.508", "Ge 5.846 3.845 18.139", "Si 5.805 -0.039 18.139", "Ge 1.960 -0.039 18.135", "Si 1.919 3.845 18.136", "Ge 3.861 3.853 16.732", "Si 3.903 -0.031 16.734", "Ge 7.744 -0.031 16.731", "Si 0.016 3.853 16.734", "Si 3.883 1.893 15.357", "Si 3.883 5.819 15.359", "Si 7.768 1.934 15.357", "Si 7.768 5.779 15.359", "Si 5.826 1.903 14.009", "Si 5.826 5.824 14.010", "Si 1.940 1.938 14.010", "Si 1.940 5.788 14.011", "Ge 5.846 3.866 12.631", "Si 5.809 -0.020 12.638", "Ge 1.960 -0.020 12.632", "Si 1.923 3.866 12.639", "Ge 3.858 3.874 11.228", "Si 3.908 -0.012 11.236", "Ge 7.744 -0.012 11.227", "Si 0.023 3.874 11.236", "Si 3.885 1.910 9.859", "Si 3.885 5.843 9.859", "Si 7.771 1.957 9.858", "Si 7.771 5.795 9.858", "Si 5.828 1.943 8.514", "Si 5.828 5.828 8.514", "Si 1.943 1.943 8.514", "Si 1.943 5.828 8.514", "Ge 5.828 3.886 7.140", "Si 5.828 0.000 7.140", "Ge 1.943 0.000 7.140", "Si 1.943 3.886 7.140", "H 4.639 3.886 6.178", "H 7.017 3.886 6.178", "H 6.982 0.000 6.206", "H 4.674 0.000 6.206", "H 3.132 0.000 6.178", "H 0.754 0.000 6.178", "H 0.789 3.886 6.206", "H 3.097 3.886 6.206", "Si 1.679 1.050 52.481", "Si 4.828 1.709 52.430", "Si 5.701 2.624 49.632", "Si 2.185 5.332 46.937", "Si 3.241 2.527 47.749", "Si 3.551 0.095 45.799", "Si 0.394 5.383 44.371", "Si 7.057 2.621 43.692", "Si 5.673 6.697 53.103", "Si 6.394 5.349 39.147", "Si 0.845 1.699 49.639", "Si 0.660 5.864 52.518", "Si 1.505 6.044 39.069", "Si 4.556 2.653 41.878", "Si 6.754 0.138 45.510", "Si 2.372 6.977 42.967", "Si 6.314 5.528 50.449", "Si 1.649 1.787 41.809", "Si 5.787 2.175 39.148", "Si 1.019 1.366 38.949", "Si 4.023 5.615 40.909", "Si 0.062 6.879 48.325", "H 1.034 1.482 53.723", "H 5.145 3.003 53.045", "H 1.519 4.835 53.103", "H 4.683 6.057 53.972", "O 3.889 5.666 36.672", "O 4.710 2.320 48.396", "O 0.439 2.511 42.569", "O 2.783 7.666 44.379", "O 5.047 1.864 40.556", "O 1.620 7.643 38.947", "O 7.180 1.337 39.064", "O 3.079 1.472 46.524", "O 4.464 4.221 41.561", "O 1.471 0.204 42.070", "O 6.131 3.767 39.081", "O 3.098 2.192 42.385", "O 3.151 6.612 46.738", "O 2.720 5.464 39.956", "O 7.143 4.158 44.172", "O 6.325 5.968 37.636", "O 1.507 5.444 37.558", "O 1.453 5.652 43.166", "O 5.146 0.121 45.587", "O 4.857 1.785 37.905", "O 7.171 6.200 53.504", "O 1.528 7.214 52.289", "O 1.314 5.018 45.630", "O 7.256 1.562 44.906", "O 7.320 1.850 35.838", "O 5.601 0.539 53.247", "O 3.244 1.429 52.516", "O 1.606 2.153 40.233", "O 3.710 6.630 42.126", "O 2.101 2.348 48.876", "O 0.096 5.626 39.737", "O 5.553 4.155 50.111", "O 0.995 1.847 51.241", "O 6.496 6.346 49.065", "O 0.828 0.130 49.296", "O 1.530 2.080 37.580", "O 0.016 5.310 51.120", "O 5.593 2.364 43.074", "O 7.273 6.716 44.555", "O 5.406 6.317 51.535", "O 7.227 2.374 49.162", "O 7.415 7.655 46.967", "O 3.109 4.052 47.239", "O 1.093 5.652 48.089", "O 5.285 6.120 40.034", "O 5.318 1.675 50.882"]}, "notes_on_the_results": {"warnings": ["At the interface, the listed site with La in place of Si and an r²SCAN energy of +0.07 eV is lower in energy than the main one in the wider cell, and the lower density's values take it. In r²SCAN the main site lies 0.5 eV higher there than in the small cell, so its low energy may be only the dense sheet's.", "On one or more of the main sites, an atom beside La bonds to one beside its copy in the next cell. A lone dopant may not be able to take that form, so any values at the lower density are the better guide.", "At the lower density the doped cell has a partly filled band. So its step includes the band bending in Si₀.₇₅Ge₀.₂₅ by any carriers that balance the dopant's charge, and isn't a change in the band offset."]}, "run_times": ["r²SCAN relaxation in our DFT code, 83 runs (168 to 336 atoms): 110 to 3,276 s each on 16 vCPUs (AMD EPYC, Intel Xeon).", "search of the dopant's sites with the learned potential PET-MAD (168 atoms): 1,035 s on 16 vCPUs (AMD EPYC).", "r²SCAN single point in our DFT code, 26 runs (2 to 336 atoms): 8 to 809 s each on 16 vCPUs (AMD EPYC, Intel Xeon).", "run in our DFT code that needed a larger machine (169 atoms): 655 s on 16 vCPUs (AMD EPYC).", "r²SCAN relaxation in our DFT code (169 atoms): 473 s on 32 vCPUs (AMD EPYC).", "r²SCAN single point in our DFT code, 5 runs (168 to 336 atoms): 267 to 457 s each on 32 vCPUs (AMD EPYC).", "HSE06 single point in our DFT code, 4 runs (168 atoms): 171 to 275 s each on 32 vCPUs (AMD EPYC).", "HSE06 single point in our DFT code, 4 runs (168 atoms): 164 to 186 s each on 16 vCPUs (AMD EPYC).", "r²SCAN band edges of a bulk crystal in our DFT code, 2 runs (8 atoms): 6 to 10 s each on 16 vCPUs (AMD EPYC).", "HSE06 band edges of a bulk crystal in our DFT code (8 atoms): 12 s on 16 vCPUs (AMD EPYC)."]}